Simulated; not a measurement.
{"formula": "Sr2HoSbO6", "space_group": "P2_1/c", "property": "band gap", "method": {"name": "HSE06, without phonons or spin–orbit coupling, but for the values that name the coupling", "program": "our DFT code"}, "notes": ["Real 4f levels can lie within the gap, and absorb light below it.", "Coordinates of k are in the reciprocal axes of the conventional cell.", "The remaining notes are on the crystal's structure and ground state.", "Ho is calculated as trivalent, with its 4f electrons held in the core, so their moment and levels are left out. Its PAW file is pslibrary's, regenerated with an added f projector that was set by agreement with VASP.", "The ground state's values with spin–orbit coupling are our DFT code's without it, plus the changes that VASP finds in r²SCAN, since our DFT code can't add it with our PAW files that hold 4f electrons in the core."], "caution": "Some of these results are doubtful; see the notes after them.", "structure": {"cell": {"a": 5.804, "b": 5.847, "c": 10.051, "beta": 125.07}, "sites": [["Sr", "4e", 0.2578, 0.0315, 0.7505], ["Ho", "2a", 0, 0, 0], ["Sb", "2d", 0.5, 0, 0.5], ["O", "4e", 0.1905, 0.0187, 0.2642], ["O", "4e", 0.2675, 0.7023, 0.038], ["O", "4e", 0.3406, 0.228, 0.04]], "relaxed_in": "r²SCAN", "starting_structure": "a calculated one from the Materials Project"}, "values": {"band_gap_eV": 5.71, "gap_type": "indirect", "valence_top_at": "zone-boundary point k = (0.5, 0.5, −0.5)", "conduction_bottom_at": "Γ", "least_direct_gap_eV": 5.79, "least_direct_gap_at": "Γ", "band_gap_with_spin_orbit_eV": 5.71, "least_direct_gap_with_spin_orbit_eV": 5.79}, "ground_state": {"method": "r²SCAN", "program": "our DFT code", "energy_above_hull_meV_per_atom": 0, "band_gap_eV": 4.72, "band_gap_with_spin_orbit_eV": 4.72, "magnetic_order_without_4f_moments": "none"}, "notes_on_the_results": {"notes": ["Spin–orbit coupling doesn't change the gap in VASP's r²SCAN on this structure, and so is taken not to change HSE06's. That is only an estimate. The least direct gap with it is estimated in the same way. The coupling can't be added in our DFT code, since our PAW files with 4f electrons in the core are only scalar-relativistic.", "The remaining notes are on the crystal's structure and ground state.", "Learned potentials relaxed some other structures of this formula and put them higher, and DFT didn't calculate them, so one may still be lower."], "on_the_method": {"known_error": "In our tests on crystals other than halides to which it gave 4 to 6 eV, HSE06 missed 14 measured band gaps by 0.4 eV on average, nearly always too narrow, and 28 edges of absorption by as much, either way."}}, "run_times": {"this_property": ["Our DFT code, HSE06 single point with band energies (20 atoms, 24 k-points, bands at 5 k-points): 1.7 min on 16 vCPUs (AMD EPYC)."]}}